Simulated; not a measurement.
{"formula": "Cs2Cu3CoF10", "space_group": "P-1", "property": "magnetic ground state among collinear orders", "method": {"name": "r²SCAN+U (U = 2.3 eV on Co)", "program": "dft", "known_error": "On oxides and halides with a U in our tests, it told rightly whether a magnet has a net moment or is an antiferromagnet in 158 of 184, missed measured ordered moments by 0.3 μB on average, and gave an order to 10 of 11 that really have none. Its competing phases and elements may have used any of our builds. Put on one zero, their energies agreed within 0.13 meV per atom in nine of ten, but about one magnetic run in fifty ended in another state."}, "notes": ["The moments are spins alone, and a site's is that within a sphere whose radius is about 0.4 of its atom's shortest bond.", "A label such as Cu1 counts that element's sites, in the structure's order."], "caution": "Some of these results are doubtful; see the notes after them.", "values": {"magnetic_order": "ferrimagnetic", "kind_of_order_is_decided_in_this_method": true, "net_moment_μB_per_formula_unit": 0.0, "site_moments_μB": {"Cu1": 0.75, "Cu2": 0.71, "Cu3": 0.79, "Co": -2.6, "F1": 0.07, "F2": 0.03, "F3": 0.04, "F4": 0.1, "F5": 0.03}, "list_of_orders": [{"order": "the ground state's order (spins opposed in none of the Cu1–Cu3 pairs at 3.26 Å, none of the Cu1–Cu2 pairs at 3.41 Å, all of the Co–Cu3 pairs at 3.57 Å, all of the Co–Cu1 pairs at 3.60 Å and all of the Co–Cu2 pairs at 3.64 Å)", "energy_meV_per_magnetic_atom": -17.6}, {"order": "spins opposed in half of the Cu1–Cu3 pairs at 3.26 Å, half of the Cu1–Cu2 pairs at 3.41 Å, all of the Co–Cu3 pairs at 3.57 Å, half of the Co–Cu1 pairs at 3.60 Å and all of the Co–Cu2 pairs at 3.64 Å", "energy_meV_per_magnetic_atom": -14.1}, {"order": "spins opposed in half of the Cu1–Cu3 pairs at 3.26 Å, none of the Cu1–Cu2 pairs at 3.41 Å, half of the Co–Cu3 pairs at 3.57 Å, all of the Co–Cu1 pairs at 3.60 Å and all of the Co–Cu2 pairs at 3.64 Å", "energy_meV_per_magnetic_atom": -14.0}, {"order": "parallel spins", "energy_meV_per_magnetic_atom": 0}]}, "structure": {"cell": {"a": 6.493, "b": 6.819, "c": 7.164, "alpha": 98.63, "beta": 116.58, "gamma": 110.16}, "sites": [["Cs", "2i", 0.2255, 0.367, 0.6315], ["Cu", "1a", 0, 0, 0], ["Cu", "1c", 0, 0.5, 0], ["Cu", "1d", 0.5, 0, 0], ["Co", "1f", 0.5, 0, 0.5], ["F", "2i", 0.1354, 0.7193, 0.9029], ["F", "2i", 0.1828, 0.028, 0.3006], ["F", "2i", 0.2849, 0.6629, 0.3022], ["F", "2i", 0.319, 0.1823, 0.0235], ["F", "2i", 0.3501, 0.9509, 0.6928]], "relaxed_in": "r²SCAN+U (U = 2.3 eV on Co)", "starting_structure": "a calculated one from the Alexandria database"}, "ground_state": {"method": "r²SCAN+U", "program": "dft", "energy_above_hull_meV_per_atom": 0}, "notes_on_the_results": {"notes": ["By their coarse meshes of k-points, the list's energies can be several meV off.", "Spins are parallel out to 3.41 Å, and opposed in all of the Co–Cu3 pairs at 3.58 Å and in all of the Co–Cu1 pairs at 3.60 Å. The pairs that F bridges at over 140° are Cu–F–Cu at 3.81 Å (141°), all parallel.", "This is the lowest state found from 16 collinear starts. The list's distances and energies, per Cu or Co atom, are from rougher runs with fewer k-points, on the structure relaxed from parallel spins. With the two compared states relaxed and with the full k-points, this state lies 18.5 meV per Cu or Co atom below parallel spins. The list leaves out further states, from −13.7 up.", "The electrons with a U may settle in several states, and this is the lowest that a search found in this cell.", "The crystal has moments on Cu, which has no U, and in our tests on such compounds the gap in r²SCAN+U was typically a third of HSE06's."]}}